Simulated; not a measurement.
{"step": "SiBrI3* → SiI3* + Br*", "face": "TiSi(210)", "about": "Part of a network of reactions for the thermal atomic layer deposition of TiSi on itself. The slab was cut from the crystal at rev-vdW-DF2's lattice (a = 6.520, b = 3.632, c = 4.994 Å), and is 8.2 Å thick, with its lowest 56% of atoms held and Si outermost. In rev-vdW-DF2 it had the lowest surface energy of 38 endings of 9 low-index faces that aren't polar, each in its smallest cell, at chemical potentials midway between those of the film's equilibria with its two neighbouring solids. In rev-vdW-DF2's tests of this slab with Cl, CO and an adatom, a finer k-mesh than the energies' moved an energy of adsorption by up to 0.005 eV (0.3%), a wider cell (where the site was the same) by 0.006 eV (0.4%), and more held layers by 0.03 eV (1.6%), where the percentages are of those energies' mean size.", "method": "Plane-wave PAW DFT in our DFT code. rev-vdW-DF2 made the structures and vibrations, from starts that learned potentials proposed, and r²SCAN+rVV10, optB88-vdW and RPBE are single points on those structures. optB88-vdW is close kin to rev-vdW-DF2, so their agreement shows little, and RPBE has no dispersion, so it binds large fragments too weakly. A star marks what is adsorbed. Each fragment is alone in its cell on a clean face, where a film that grows is crowded and rough. Energies are electronic, with no zero-point energy unless they say so. The slab is Ti32Si32, with its lowest 36 atoms held, in a cell of 0.97 nm² by 27.5 Å, with a dipole correction. Its k-mesh is 2×2 shifted for structures and 3×3 shifted for energies, which are extrapolated from a Gaussian smearing of 0.2 eV. Each energy had a search for lower electronic states. rev-vdW-DF2's also tested for a magnet, and the other methods have spin only where it found one. Wavenumbers are with the slab held still, so by the reduced mass the stretch of a bond to one of its atoms is too low, by up to about half where that atom is much the lighter. Reactants and products are each at their lowest found, and apart, from runs that aren't among those timed here. For a metal complex that any cycle doses, a whole silane, H2, O2, O3 and N2O, that is only among the forms in which it lands from the gas. Free molecules and solids were relaxed in rev-vdW-DF2 too, in cells and meshes of their own, and each method has one cutoff for them and the slab. Atoms count as bonded within 1.22 times the sum of their covalent radii plus 0.1 Å, and hollows of different stacking aren't told apart.", "search": "The learned potential PET-MAD began 18 scans and 40 guesses with the bonds half made, and refined the lowest, which it also tried at 24 other places. Another learned potential climbed from 32 copies of the lowest tops. DFT tried 2 of the lowest paths, and a lower one may exist. Moves between sites and conformers are taken to be faster than the step. One calculator jumped between all these structures, which is the likely cause of any warning on its trajectory's energy.", "known_errors": ["Against 15 barriers of small molecules on Ru, Rh, Ir and NiAl, derived from measurements (three are those of functionals that match molecular beams, one of them RPBE), the mean absolute error was 0.41 eV (46% of the mean size) in rev-vdW-DF2, 0.50 (55%) in r²SCAN+rVV10, 0.35 (39%) in optB88-vdW and 0.16 (18%) in RPBE. On average rev-vdW-DF2 put the 7 from the gas 0.56 eV (77%) too low, the 5 splittings on the surface 0.29 eV (31%) too low and the 3 recombinations 0.28 eV (22%) too high. In rev-vdW-DF2, 29 differences between them of over 0.2 eV (0.87 on average) were 58% off, and 86% had the right sign. So rev-vdW-DF2 missed our pass mark (0.2 eV and 25%, with differences under 50% off and 85% right in sign). RPBE met it. Trends between faces are barely tested. No measured case had a halogen, a precursor or a large ligand, or was on Mo or a silicide.", "A random 162 steps were searched again on PET-MAD alone, about three times as hard and from another seed. In rev-vdW-DF2 its top was over 0.1 eV lower (about 14% of a typical barrier) in 24, and that much higher in 11. Only 10 of the lower ones were converged saddles that lead to the products, and those were at most 0.5 eV lower.", "As a test of the program alone, VASP made r²SCAN+rVV10 single points on the same structures for 1099 steps of smaller fragments without spin. Its barriers differed from our DFT code's by a mean 0.004 eV (0.6% of their mean size), and by at most 0.03."], "outcome": "In DFT a rough band between a minimum of the reactants and one of the products showed no saddle above both, so the top is the highest minimum on it.", "top_above_the_reactants_eV": {"rev-vdW-DF2": 0.18, "r²SCAN+rVV10": 0.21, "optB88-vdW": 0.22, "RPBE": 0.22, "range": "0.04 eV, 19% of their mean size (0.04 eV without RPBE)"}, "top_above_the_free_molecule_eV": {"rev-vdW-DF2": -2.21, "r²SCAN+rVV10": -1.99, "optB88-vdW": -2.3, "RPBE": -0.63, "range": "1.67 eV, 94% of their mean size (0.31 eV without RPBE)", "signs": "agree"}, "reaction_energy_eV": {"rev-vdW-DF2": -0.67, "r²SCAN+rVV10": -0.63, "optB88-vdW": -0.71, "RPBE": -0.52, "range": "0.19 eV, 30% of their mean size (0.08 eV without RPBE)", "signs": "agree"}, "rates": {"about": "By transition-state theory, at kT/h over the highest in free energy of the top and the two sides, with no tunnelling, diffusion or count of equivalent paths. Where two fragments meet, a constant is per site, and is to be multiplied by both coverages. The adsorbate's atoms vibrate harmonically on a rigid slab, with imaginary modes and those under 50 cm⁻¹ raised to that, which understates the entropy of what is loosely bound.", "°C": [200, 300, 400], "forward": {"rev-vdW-DF2_zero_point_change_to_the_top_eV": 0.0, "rev-vdW-DF2_prefactor_over_the_top_at_300_°C_per_s": "1.1e+13", "log10_rate_constant_per_s": {"rev-vdW-DF2": [11.0, 11.4, 11.7], "r²SCAN+rVV10": [10.7, 11.2, 11.6], "optB88-vdW": [10.7, 11.1, 11.5], "RPBE": [10.6, 11.1, 11.4], "range": [0.4, 0.3, 0.3], "range_without_RPBE": [0.3, 0.3, 0.2]}}, "backward": {"rev-vdW-DF2_zero_point_change_to_the_top_eV": 0.0, "rev-vdW-DF2_prefactor_over_the_top_at_300_°C_per_s": "7.9e+12", "log10_rate_constant_per_s": {"rev-vdW-DF2": [3.6, 5.3, 6.5], "r²SCAN+rVV10": [3.8, 5.5, 6.6], "optB88-vdW": [2.9, 4.7, 6.0], "RPBE": [4.9, 6.3, 7.4], "range": [2.0, 1.6, 1.4], "range_without_RPBE": [0.9, 0.8, 0.6]}}, "from_the_gas": {"about": "Of an ideal gas that is trapped at every collision, and then either leaves or takes this step, on 15 sites a nm².", "collisions_per_site_and_s_at_10_Pa": [3700.0, 3300.0, 3100.0], "log10_chance_per_collision": {"rev-vdW-DF2": [0.0, 0.0, 0.0], "r²SCAN+rVV10": [0.0, 0.0, 0.0], "optB88-vdW": [0.0, 0.0, 0.0], "RPBE": [0.0, 0.0, -0.1], "range": [0.0, 0.0, 0.1], "range_without_RPBE": [0.0, 0.0, 0.0]}}}, "in_rev-vdW-DF2": {"apart": {"SiBrI3*": "Si to 1 Si; I to 1 Ti (×3)", "Br*": "Br to 1 Ti", "SiI3*": "I to 1 Ti (×3); Si to 1 Si"}, "along_the_path": {"before": {"eV_against_the_top_on_the_structures_mesh": 0.0, "parting_Br1–Si2_Å": 2.69, "bonded": "Br to 1 Ti; Si to 1 Si; I to 2 Ti; I to 1 Ti"}, "top": {"eV_against_the_top_on_the_structures_mesh": 0.0, "parting_Br1–Si2_Å": 2.69, "bonded": "Br to 1 Ti; Si to 1 Si; I to 2 Ti; I to 1 Ti"}, "after": {"eV_against_the_top_on_the_structures_mesh": -0.08, "parting_Br1–Si2_Å": 3.69, "bonded": "Br to 1 Ti; Si to 1 Si; I to 1 Ti (×2)"}}, "at_the_top": {"bonds_to_the_slab_Å": {"Br1–Ti(s)": [2.53], "Si2–Si(s)": [2.57], "I3–Ti(s)": [2.87, 3.25], "I5–Ti(s)": [2.79]}, "own_bonds_Å": {"Br1–Si2": 2.69, "Si2–I3": 2.86, "Si2–I4": 2.56, "Si2–I5": 2.78}, "bader_charge_e": -0.94, "bader_charges_e": {"Br1": -0.53, "Si2": 0.76, "I3": -0.4, "I4": -0.37, "I5": -0.41}, "work_function_eV": {"clean": 4.59, "with_it": 5.23}, "d_band_centre_of_the_bonded_atoms_when_clean_eV": 1.02, "largest_move_of_a_slab_atom_Å": 0.2, "wavenumbers_cm-1": "10 21 26 33 36 58 67 73 89 95 96 130 179 192 312", "structure_Å": "Br1 0.00 0.00 2.29; Si2 2.32 1.33 2.55; I3 1.79 4.11 2.12; I4 2.11 1.48 5.09; I5 5.05 0.79 2.50; Ti(s) 0.04 -0.11 -0.24; Si(s) 2.37 0.96 0.01; Ti(s) 0.74 3.08 -0.78; Ti(s) 2.66 5.38 -0.31; Ti(s) 5.03 1.00 -0.28"}}, "doubts": ["Some of these results are doubtful; see the notes after them."], "notes_on_the_results": {"doubts": ["On PET-MAD the molecule broke as it landed in 60 of 112 tries, so it probably also has a faster way to split than this one."]}, "run_times": ["a search for a fragment's poses with the learned potential PET-MAD (69 atoms): 904 s on 16 vCPUs (AMD EPYC).", "a search for a step's saddles with the learned potential PET-MAD (69 atoms): 461 s on 16 vCPUs (Intel Xeon).", "rev-vdW-DF2 search for a saddle and its ends in our DFT code, with the learned potential PET-MAD choosing the steps, 2 runs (69 atoms): 777 to 839 s each on 16 vCPUs (AMD EPYC, Intel Xeon).", "rev-vdW-DF2 relaxation of a slab in our DFT code (64 atoms): 52 s on 16 vCPUs (Intel Xeon).", "rev-vdW-DF2 single point on a slab in our DFT code, with a search for lower electronic states, 3 runs (64 to 69 atoms): 33 to 602 s each on 16 vCPUs (AMD EPYC, Intel Xeon).", "r²SCAN+rVV10 single point on a slab in our DFT code, with a search for lower electronic states, 2 runs (64 to 69 atoms): 89 to 224 s each on 16 vCPUs (AMD EPYC).", "optB88-vdW single point on a slab in our DFT code, with a search for lower electronic states, 2 runs (64 to 69 atoms): 43 s each on 16 vCPUs (AMD EPYC, Intel Xeon).", "RPBE single point on a slab in our DFT code, with a search for lower electronic states, 2 runs (64 to 69 atoms): 33 to 36 s each on 16 vCPUs (AMD EPYC).", "searches for saddles and their ends with a learned potential, and not DFT (69 atoms): 23 s on one shared H100.", "rev-vdW-DF2 force constants of an adsorbate by finite differences in our DFT code (69 atoms): 320 s on 16 vCPUs (AMD EPYC)."]}